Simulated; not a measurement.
{"formula": "Ca3AlAs3", "space_group": "Pnma", "property": "lattice thermal conductivity", "of": {"temperature_K": 300}, "method": {"name": "the phonons' Boltzmann equation with three-phonon, four-phonon and isotope scattering, and wave-like tunnelling between branches, on forces from r²SCAN", "program": "The DFT code, phono3py 4.13 and FourPhonon 1.3, with our own scripts for the force constants", "known_error": "In our test of r²SCAN near 300 K on 44 crystals that are bonded in three dimensions, it lay typically 13% above single crystals' measured values and 50% above polycrystals', and one in ten was off by a factor of 2."}, "notes": ["The crystal is taken as perfectly ordered, and any mixing of its elements on one kind of site, as in a solid solution, would usually lower the conductivity, and greatly if their masses differ widely.", "The conductivity is a mean over directions, for the perfect lattice as it is at 0 K, whether or not that survives to this temperature.", "The force constants were fitted to the forces in 50 randomly displaced supercells, with Born charges found by perturbation theory with r²SCAN.", "The strongest bonds set the cubic forces' share, which says little of a loosely held atom.", "The carriers' medians are weighted by the heat that each mode carries, and that of the free path needn't be the product of the other two. These medians follow whichever modes still carry the heat, so more scattering can raise them.", "The carriers' speed along a direction is only its part that way, and the figures that name no direction are of the mean.", "Branches are counted from the lowest at each wavevector.", "The phonons' mesh has 195 wavevectors, and a listed mode's share of the heat is that of all its equivalent wavevectors together. The modes nearest Γ also stand for the longer waves that the mesh misses, so their shares, and those of the lowest frequencies, depend on the mesh.", "Tunnelling between branches is in the conductivity, and is left out of the shares of the heat and of the medians.", "An element's sites are numbered in the order in which the structure lists them.", "Wavevectors q are in the reciprocal axes of the conventional cell."], "caution": "The crystal's structure or ground state is in some doubt; see the notes after the results.", "structure": {"cell": {"a": 12.234, "b": 4.194, "c": 13.418}, "sites": [["Ca", "4c", 0.0678, 0.25, 0.1061], ["Ca", "4c", 0.2725, 0.25, 0.2876], ["Ca", "4c", 0.3526, 0.25, 1.0001], ["Al", "4c", 0.0597, 0.25, 0.7026], ["As", "4c", 0.0416, 0.25, 0.351], ["As", "4c", 0.1022, 0.25, 0.8847], ["As", "4c", 0.2452, 0.25, 0.6251]], "relaxed_in": "r²SCAN", "starting_structure": "a calculated one from the Materials Project"}, "values": {"conductivity_W_per_m_K": 2.3, "conductivity_by_axis_W_per_m_K": {"a": 1.8, "b": 3.7, "c": 1.5}, "isotopically_pure_conductivity_W_per_m_K": 2.4, "conductivity_in_100_nm_grains_W_per_m_K": 1.8, "conductivity_by_axis_within_one_100_nm_grain_W_per_m_K": {"a": 1.4, "b": 2.9, "c": 1.2}, "frequency_below_which_heat_is_carried_in_100_nm_grains_cm-1": {"50%": 69, "90%": 148}, "percent_of_heat_by_the_lowest_three_branches_in_100_nm_grains": 41, "lattice_thermal_diffusivity_mm2_per_s": 1.5, "isochoric_heat_capacity_MJ_per_m3_K": 1.58, "heat_carriers": {"median_free_path_nm": 16, "median_speed_km_per_s": 2.3, "median_lifetime_ps": 6.7, "percent_of_heat_capacity_that_carries_half_the_heat": 1.4}, "heat_carriers_along_the_best_direction": {"median_speed_km_per_s": 1.8, "median_lifetime_ps": 6.0, "percent_of_heat_capacity_that_carries_half_the_heat": 1.3}, "heat_carriers_along_the_worst_direction": {"median_speed_km_per_s": 2.1, "median_lifetime_ps": 8.7, "percent_of_heat_capacity_that_carries_half_the_heat": 0.27}, "frequency_below_which_heat_is_carried_cm-1": {"50%": 57, "90%": 133}, "percent_of_heat_by_frequency_cm-1": {"0 to 20": 6, "20 to 40": 28, "40 to 60": 20, "60 to 80": 15, "80 to 100": 10, "100 to 120": 7, "120 to 140": 6, "140 to 160": 2, "160 to 180": 2, "over 180": 5}, "percent_of_heat_by_branch": {"1": 18, "2": 18, "3": 15, "4": 6, "5": 5, "6": 2, "7 to 84": 37}, "modes_that_carry_the_most_heat": [{"branch": 3, "at": "q = (0, 1/13, 0)", "equivalent_wavevectors": 2, "frequency_cm-1": 34, "speed_km_per_s": 5.4, "lifetime_ps": 36, "percent_of_heat": 5.1}, {"branch": 3, "at": "q = (1/5, 1/13, 0)", "equivalent_wavevectors": 4, "frequency_cm-1": 43, "speed_km_per_s": 5.0, "lifetime_ps": 12, "percent_of_heat": 2.5}, {"branch": 1, "at": "q = (1/5, 1/13, 0)", "equivalent_wavevectors": 4, "frequency_cm-1": 23, "speed_km_per_s": 2.7, "lifetime_ps": 35, "percent_of_heat": 2.1}, {"branch": 3, "at": "q = (1/5, 0, 0)", "equivalent_wavevectors": 2, "frequency_cm-1": 25, "speed_km_per_s": 4.5, "lifetime_ps": 26, "percent_of_heat": 2.1}, {"branch": 5, "at": "q = (1/5, 1/13, 1/3)", "equivalent_wavevectors": 8, "frequency_cm-1": 57, "speed_km_per_s": 4.0, "lifetime_ps": 7.1, "percent_of_heat": 2.0}, {"branch": 2, "at": "q = (1/5, 0, 0)", "equivalent_wavevectors": 2, "frequency_cm-1": 17, "speed_km_per_s": 3.0, "lifetime_ps": 51, "percent_of_heat": 1.9}, {"branch": 2, "at": "q = (1/5, 1/13, 1/3)", "equivalent_wavevectors": 8, "frequency_cm-1": 35, "speed_km_per_s": 2.7, "lifetime_ps": 14, "percent_of_heat": 1.9}, {"branch": 4, "at": "q = (0, 1/13, 1/3)", "equivalent_wavevectors": 4, "frequency_cm-1": 51, "speed_km_per_s": 4.4, "lifetime_ps": 8.5, "percent_of_heat": 1.8}], "heat_capacity_weighted_anharmonic_linewidth_percent_of_frequency": 1.4, "cubic_forces_at_classical_thermal_displacements_percent_of_harmonic": 19, "four_phonon_percent_of_heat_carrying_phonons_scattering": 7, "tunnelling_percent_of_conductivity": 10}, "ground_state": {"method": "r²SCAN", "program": "dft", "energy_above_hull_meV_per_atom": 0, "magnetic_order": "none"}, "notes_on_the_results": {"notes": ["The conductivity would be 7% higher without four-phonon scattering, and 1% lower in the relaxation-time approximation.", "Our own correction for the longest sound waves, which phono3py's mesh samples poorly, gives 12% of the conductivity.", "The grains' walls are taken to scatter every phonon. The conductivity in grains includes 0.23 W/(m K) of tunnelling, which was calculated again with the walls' scattering added to the modes' widths. The values by axis within one grain include tunnelling.", "Tunnelling isn't calculated again for the mean values without four-phonon scattering and with one isotope of each element, but is held at 0.23 W/(m K).", "By the fitted force constants, the lowest optical mode at Γ is 53 cm⁻¹, moving the atoms mostly along a, with 64% of its kinetic energy on As (30% on As2 and 18% on As3) and 29% on Ca (12% on Ca2 and 12% on Ca1); and the lowest mode of the waves that double the cell, at q = (0, 0, 1/2), is 36 cm⁻¹, moving the atoms mostly along a, with 62% of its kinetic energy on As (22% on As2 and 20% on As3) and 31% on Ca (11% on Ca1 and 11% on Ca2). Under 40 cm⁻¹ the fit can be off by tens of cm⁻¹, and can hide a weak instability. A mode can be low because its atoms are heavy, so these shares needn't show which atom is held most loosely.", "A separate calculation of its harmonic spectrum, by frozen waves, found no imaginary mode at its own wavevectors.", "The remaining notes are on the crystal's structure and ground state.", "Learned potentials relaxed some other structures of this formula and put them higher, and DFT didn't calculate them, so one may still be lower.", "At its size, the gap in r²SCAN is typically 20 to 40% too narrow, by our tests, and can be under half the real one."]}, "run_times": {"this_property": ["Drawing of randomly displaced supercells: 2 s on 4 vCPUs (AMD EPYC).", "r²SCAN single point, 54 runs: from 21 s (84 atoms, 4 k-points) to 91 s (140 atoms, 2×2×2 k-mesh) on 16 vCPUs, summing to 41 min.", "r²SCAN DFPT permittivity and Born charges with their ground state (28 atoms, 40 k-points, 176-point k-mesh for the density and further k-points of its own for the field's response): 9.3 min on 16 vCPUs (AMD EPYC).", "phono3py and FourPhonon, phonon Boltzmann transport with three-phonon scattering and randomly sampled four-phonon processes, after a fit of force constants to given forces (28 atoms, 195 three-phonon q-points): 6.4 min on 16 vCPUs (Intel Xeon).", "Together these used 15 vCPU-hours."]}}